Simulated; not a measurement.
{"formula": "MnHfSnO6", "space_group": "P4_2nm", "property": "magnetic ordering temperature, exchange couplings and magnons", "method": {"name": "r²SCAN+U (U = 1.7 eV on Mn) fit to collinear orders' energies, with a classical Monte Carlo", "program": "The DFT code and UppASD 6.0.2", "known_error": "On oxides and fluorides with a U it was mostly too low, and came within a quarter of the measured ordering temperature for 7 of 9 in our first test but only 1 of 11 in a second, where it gave 0.1 to 2 times the measured one, and it was far too high for a ferromagnetic iodide."}, "notes": ["The couplings are from the energies of collinear orders, with the relaxed crystal held. 14 runs were made, in cells of up to 36 atoms. The k-meshes have 24 to 75 points.", "The magnons are from linear spin-wave theory without anisotropy.", "The Curie–Weiss temperature is much rougher than an ordering temperature, and can have the wrong sign where couplings compete.", "A coupling's neighbours are the number of such pairs that an atom of its first site has, on average.", "With the same couplings, quantum spins S would have mean-field and Curie–Weiss temperatures (S + 1)/S times as large as these classical ones.", "With a U the couplings and magnons may still be too strong. Classical spins order too low, which can hide that in the temperature.", "The values leave out spin–orbit coupling.", "The remaining notes are on the crystal's structure and ground state.", "In our tests on oxides, the gap in r²SCAN with a U missed measured ones by 0.5 eV on average, and was about as often too wide as too narrow.", "r²SCAN+U can choose the wrong magnetic order, or give one to a crystal that really has none."], "caution": "Some of these results are doubtful; see the notes after them.", "values": {"neel_temperature_K": 11, "mean_field_temperature_K": 16, "curie_weiss_temperature_K": 11, "model_keeps_the_order": true, "magnon_bandwidth_meV": 4.6, "fastest_magnon_speed_km_per_s": 0.52, "slowest_magnon_speed_km_per_s": 0.43, "mean_spins_with_what_they_induce_μB": {"Mn": 3.0}, "chief_couplings": [{"pair": "Mn–Mn", "distance_Å": 4.68, "neighbours": 4, "spins": "opposed", "J_meV": -0.55}, {"pair": "Mn–Mn", "distance_Å": 5.7, "neighbours": 4, "spins": "parallel", "J_meV": 0.91}, {"pair": "Mn–Mn", "distance_Å": 5.7, "neighbours": 4, "spins": "opposed", "J_meV": 0.41}, {"pair": "Mn–Mn", "distance_Å": 6.61, "neighbours": 2, "spins": "parallel", "J_meV": -0.08}, {"pair": "Mn–Mn", "distance_Å": 9.3, "neighbours": 2, "spins": "opposed", "J_meV": -0.01}]}, "structure": {"cell": {"a": 4.677, "c": 9.297}, "sites": [["Mn", "2a", 0, 0, 0], ["Hf", "2a", 0, 0, 0.3328], ["Sn", "2a", 0, 0, 0.6656], ["O", "4c", 0.1894, 0.1894, 0.1562], ["O", "4c", 0.1868, 0.1868, 0.8428], ["O", "4c", 0.2096, 0.2096, 0.4996]], "relaxed_in": "r²SCAN+U (U = 1.7 eV on Mn)", "starting_structure": "a calculated one from the Alexandria database"}, "ground_state": {"method": "r²SCAN+U", "program": "dft", "energy_above_hull_meV_per_atom": 72, "magnetic_order": "antiferromagnetic"}, "notes_on_the_results": {"notes": ["They are fitted to E = −Σ J e·e over pairs of unit vectors, so a positive J favours parallel spins. There are 5 couplings, out to 9.3 Å, which take in those of longer bonds. The fit has no separate term for 3 bonds within that reach, the shortest at 6.61 Å, so their couplings are either missing or taken in by others. The fit misses the energies by 0.01 meV per spin, where those energies span 5.9 meV per spin.", "All of one atom's couplings add up to: Mn +4.05 meV. In such a sum each counts as positive where it favours this order. In the model, parallel spins lie 0.58 meV per spin above this order, with the structure held.", "In the model this order is stable against every small turn, so no spiral, canting or other order lies lower.", "Couplings that oppose this order cancel 31% of those that favour it. The Monte Carlo's figure is sensitive to errors in that share."]}, "run_times": {"this_property": ["r²SCAN+U single point, 9 runs (spin-polarised): from 24 s (18 atoms, 75 k-points) to 66 s (36 atoms, 32 k-points) on 4 vCPUs (AMD EPYC), summing to 7.2 min.", "r²SCAN+U single point, 5 runs (36 atoms, spin-polarised): from 27 s (24 k-points) to 40 s (32 k-points) on 16 vCPUs (AMD EPYC), summing to 2.9 min.", "UppASD, classical Heisenberg Monte Carlo temperature scan with the model's ground state and spin waves (4 spins and 32 couplings per cell, supercells of some thousands of spins): 19 s on 16 vCPUs (AMD EPYC).", "Together these used 79 vCPU-minutes."]}}